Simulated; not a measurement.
{"formula": "AgScNpSe4", "space_group": "Imma", "property": "effective masses", "method": {"name": "r²SCAN+rVV10 without spin–orbit coupling or phonons, as the bare bands' conductivity masses, averaged over each edge's carriers at 300 K", "program": "The DFT code and BoltzTraP2 26.3.1", "known_error": "We have no test on magnets or on bands as narrow as its electrons', whose masses depend strongly on the functional, and whose real carriers often hop as small polarons."}, "notes": ["A carrier's mass is the harmonic mean over directions.", "The distance to the next band is the least at one k-point, among the states within 0.1 eV of the edge.", "The masses are averaged over magnetic domains.", "The moments are held in their order, which a real crystal may have lost at 300 K. Another order, even of nearly the same energy, can halve or double a heavy mass.", "In reality an actinide's 5f bands are much changed by spin–orbit coupling and by correlation, which are left out, so the figures for any edge that is made of them are only a rough guide.", "The remaining notes are on the crystal's structure and ground state.", "A partly filled 5f shell has several states in r²SCAN, and a calculation can end in one that is up to 0.1 eV per atom above the lowest, with another gap and another ranking of the magnetic orders.", "The ground state's moments on neptunium are the spins alone, without the orbital moments that spin–orbit coupling brings. The real moments on neptunium, and their order, may be quite different, or they may vanish.", "r²SCAN puts the filled 5f levels of neptunium too high and the empty ones too low, so the real gap may be much wider than r²SCAN's.", "r²SCAN+rVV10 can choose the wrong magnetic order, or give one to a crystal that really has none."], "caution": "Some of these results are doubtful; see the notes after them.", "values": {"electron_mass_mₑ": 13, "electron_masses_by_direction_mₑ": {"along b": 7.6, "along c": 16, "along a": 31}, "electron_density_of_states_mass_mₑ": 14, "effective_density_of_conduction_states_at_300_K_per_cm3": 1.2e+21, "distance_to_the_next_conduction_band_of_its_spin_eV": 0.0, "hole_mass_mₑ": 2.1, "hole_masses_by_direction_mₑ": {"along a": 1.4, "along c": 2.2, "along b": 3.3}, "hole_density_of_states_mass_mₑ": 2.0, "effective_density_of_valence_states_at_300_K_per_cm3": 7.3e+19, "distance_to_the_next_valence_band_of_its_spin_eV": 0.02}, "structure": {"cell": {"a": 7.901, "b": 8.385, "c": 11.196}, "sites": [["Ag", "4e", 0, 0.25, 0.6461], ["Sc", "4c", 0.25, 0.25, 0.25], ["Np", "4a", 0, 0, 0], ["Se", "8h", 0, 0.0289, 0.2497], ["Se", "8i", 0.2412, 0.25, 0.0078]], "relaxed_in": "r²SCAN+rVV10", "starting_structure": "a calculated one from the Alexandria database"}, "ground_state": {"method": "r²SCAN+rVV10", "program": "dft", "energy_above_hull_meV_per_atom": 32, "magnetic_order": "antiferromagnetic"}, "notes_on_the_results": {"notes": ["The gap of these bands, 1.04 eV, is well under HSE06's, 1.78, so their edges may be other states than the real ones, or have other shapes.", "The magnetic cell is twice as large as the crystal's primitive cell. That folds the bands, so the next band can be the same one, brought from another wavevector."]}, "run_times": {"this_property": ["r²SCAN+rVV10 single point with band energies, 7 runs (28 atoms, 64 k-points, spin-polarised): from 5.5 min to 19 min (both of those: bands at 160 k-points) on 16 vCPUs, summing to 77 min.", "BoltzTraP2, band interpolation and Boltzmann transport (28 atoms, 30 bands, 414 irreducible k-points): 7 s on 4 vCPUs (Intel Xeon).", "Together these used 20 vCPU-hours."]}}